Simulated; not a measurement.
{"material": "amorphous SiO₂/largely crystalline HfO₂ with an oxide layer of 50% Al and 50% Dy, at 3.6×10¹⁴ cations/cm²", "family": "thinner and thicker dipole layers between amorphous silica and largely crystalline hafnia", "design": {"dopant": "Al", "codopant": "Dy", "share": 50, "cations": 4}, "added_cations_1e14_per_cm2": {"Al": 1.81, "Dy": 1.81}, "method": "Learned potentials made this structure. NEP89 quenched the two films, and PET-MAD relaxed them, and then, with every mass set to 25 u, melted the middle of the stack at 5000 K, held it at 3200 K for 4.5 ps, cooled it to 1400 K in 9 ps and then to 100 K, and relaxed it. r²SCAN in our DFT code at 500 eV (PAW, Γ point, dipole correction) then relaxed it for up to 12 steps, towards 0.12 eV/Å. Atoms tagged 0 stayed where the potentials put them, and those tagged 2 moved as one body. The undoped stacks' and crystalline oxides' values were calculated beforehand in our DFT code, with the same PAW files. A threshold shift is the vacuum step of a blank, which is the same stack with a layer of HfO₂, less this stack's. The learned potential is poor for open 4f shells, so it melted Y in place of Dy, and only the DFT relaxation tells the two apart. There Dy is trivalent, with its 4f electrons held in the core, so their levels are left out of the gap. The blank's layer has as many cations as this one. What HSE06 adds to the blank is taken from a blank with eight. No cell was tested for whether bonds still join the silica to the hafnia.", "check_against_measurements": "At this dose the method failed its check. With La, Al and Y, mean shifts from the blank were 0.165 V off, where predicting no shift gives 0.166, though the three came out in the measured order. From the stack with no layer, which wasn't the check's zero, they were 0.05 V off. The measured values were interpolated or scaled from other doses, and the other elements and quantities are unchecked at this one. Measured with Al alone, in other stacks: +40 mV for each 10¹⁴/cm² (Suarez-Segovia et al., IEEE Electron Device Letters), and +0.12 V for 0.56 nm of its oxide (Zheng et al., IEEE Transactions on Electron Devices, 2022). Measured with Dy alone, in other stacks: about −0.25 V from a 1 nm cap, of which an unknown share reached the interface (Van Elshocht et al., Journal of Vacuum Science and Technology B 27, 209, 2009).", "limits": "There is no silicon channel, gate metal or fixed charge, and the layer was put at the interface by hand. The potentials have no explicit long-range electrostatics. PET-MAD's energies favour large dipoles more than r²SCAN's do, so it probably exaggerates differences between layers. The slab's free faces can set its gap. The melt's height is fixed by an assumed volume for each oxide, which the added thickness mostly repeats.", "note": "This is one small glass. Its step scatters from glass to glass by 0.6 to 1.2 V, depending on the layer, so only the mean of many is a prediction. A state's shares are as our DFT code divides it among the atoms, and another division would give other shares.", "caution": "Some of these results are doubtful; see the notes after them.", "zero_of_the_shifts": "The blank only adds HfO₂ to HfO₂, which should shift nothing, yet its vacuum step lies 0.21 ± 0.05 V from that of the stack with no layer, for an unknown cause. So the zero of these shifts is unsure by about that much, and those from the blank were mostly more negative than the measured ones. This layer's mean shift is negative from the blank and positive from the stack with no layer, so the calculation doesn't show which way it moves a threshold.", "threshold_shift_of_all_cells_V": {"mean": -0.112, "standard_error": 0.088, "cells": 124, "mean_from_the_stack_with_no_layer": 0.103}, "r2SCAN": {"vacuum_step_hafnia_less_silica_eV": -2.308, "slab_gap_eV": 3.446, "highest_filled_state_shares": {"Si": 0.02, "O": 0.95, "Hf": 0.02, "Dy": 0.01, "Al": 0.0}, "lowest_empty_state_shares": {"Si": 0.0, "O": 0.39, "Hf": 0.61, "Dy": 0.0, "Al": 0.0}, "threshold_shift_V": 1.156, "largest_force_left_eV_per_angstrom": 0.118, "dopants": {"Al": {"effective_coordination_number": 4.44, "oxygen_bond_angstrom": 1.819, "share_of_its_oxygens_on_Si": 0.0, "share_of_its_oxygens_on_Hf": 1.0}, "Dy": {"effective_coordination_number": 5.84, "oxygen_bond_angstrom": 2.32, "share_of_its_oxygens_on_Si": 0.55, "share_of_its_oxygens_on_Hf": 0.73}}, "Si_O_Si_bridges": 43, "oxygens_on_one_Si": 10, "O_O_bonds": 0}, "structure_from_the_learned_potentials": {"cell_angstrom": [10.5, 10.5, 28.0], "elements": "Si O O O O Si O Si O O O O O O O O Si O O O O Si Si O Si Si Si Si O O O O O O O O O Si O O O Si Si O O O Si O Si Si Si Si O O Si O O O O O O O Si Si O O Si Si O Si O O Hf O O O Hf O O Hf O Hf Hf Hf O O O Hf Hf Hf O O O O O O O O O O O Hf O Hf Hf O O O Hf Hf O Hf O Hf O O O O O Hf Hf O O O O O Hf O O O O Hf Hf O Hf O O O O O O O Hf Hf O Dy Al O Al O O O Dy O", "tags": "1111100110011010000000000111011101111111110010011001101101101011000000012121111111212112121212121221222211211111112122222122211122122111222212221111111111", "positions_angstrom": [[2.757, 0.489, 11.244], [8.021, 3.192, 13.927], [10.115, 4.976, 13.624], [1.58, 5.578, 12.261], [4.1, 10.425, 10.554], [8.188, 0.898, 6.934], [1.486, 5.811, 5.285], [4.369, 2.841, 12.018], [0.516, 7.818, 11.056], [5.612, 6.841, 7.281], [10.018, 4.666, 8.544], [8.109, 3.246, 10.146], [4.507, 6.69, 13.729], [2.063, 1.444, 7.905], [8.812, 9.069, 10.404], [3.98, 1.221, 5.956], [5.26, 0.381, 6.527], [0.76, 6.857, 7.6], [5.217, 0.581, 8.127], [10.128, 4.132, 6.038], [8.543, 2.496, 7.26], [6.962, 6.324, 8.08], [1.515, 7.2, 6.194], [6.756, 0.891, 6.122], [4.861, 9.972, 9.235], [1.755, 6.756, 11.152], [9.595, 2.611, 10.464], [8.934, 0.547, 12.737], [9.312, 0.175, 5.959], [5.497, 3.186, 10.854], [7.029, 4.815, 12.072], [2.967, 7.658, 11.669], [3.102, 7.544, 6.408], [9.613, 9.492, 12.744], [3.043, 2.104, 11.352], [4.717, 1.825, 13.266], [6.268, 9.416, 9.832], [0.698, 4.264, 12.548], [1.558, 0.116, 10.208], [10.342, 1.812, 9.236], [6.606, 5.373, 9.444], [7.149, 4.504, 13.691], [1.259, 4.335, 5.998], [4.125, 8.691, 8.542], [1.726, 5.902, 9.761], [7.865, 5.227, 7.214], [2.407, 1.551, 6.274], [8.901, 7.004, 12.224], [9.222, 6.384, 13.704], [0.943, 5.465, 8.421], [9.067, 4.085, 7.293], [7.726, 9.161, 9.227], [7.852, 5.845, 14.332], [0.387, 9.993, 7.824], [9.592, 8.309, 11.575], [9.631, 0.916, 14.169], [1.448, 0.438, 5.578], [9.49, 1.434, 11.559], [3.885, 4.251, 12.674], [7.754, 7.709, 8.512], [10.495, 3.78, 11.163], [8.077, 10.421, 8.279], [6.808, 4.179, 10.596], [4.292, 5.114, 14.006], [0.643, 8.482, 5.641], [5.111, 9.277, 6.202], [0.287, 9.986, 6.2], [4.492, 8.036, 7.086], [2.027, 2.975, 5.541], [0.948, 0.635, 8.825], [1.867, 4.512, 7.501], [3.187, 4.959, 15.212], [8.446, 9.703, 21.177], [3.444, 0.661, 16.833], [4.566, 9.696, 22.663], [8.734, 3.827, 16.777], [10.021, 0.942, 18.633], [5.674, 3.064, 18.265], [9.227, 8.769, 16.866], [2.443, 6.282, 16.563], [6.478, 0.569, 17.965], [3.421, 8.312, 13.55], [0.612, 0.942, 22.274], [9.739, 9.452, 15.046], [7.331, 0.954, 20.894], [8.55, 2.696, 19.086], [5.673, 6.027, 18.873], [5.863, 0.949, 22.287], [5.179, 7.876, 18.613], [3.203, 6.187, 21.183], [3.749, 9.674, 18.989], [1.757, 9.689, 22.701], [3.366, 4.947, 17.968], [4.566, 6.191, 22.665], [0.572, 2.733, 18.68], [1.758, 6.187, 22.702], [7.347, 0.421, 12.716], [7.011, 6.203, 22.715], [1.761, 2.688, 22.701], [0.895, 10.01, 18.395], [4.616, 4.447, 20.7], [0.614, 7.94, 22.278], [4.612, 0.944, 20.702], [0.613, 4.44, 22.277], [2.11, 3.277, 17.56], [6.689, 8.508, 17.734], [4.569, 2.699, 22.656], [1.175, 3.007, 13.432], [6.137, 0.501, 14.283], [9.994, 8.084, 18.534], [0.865, 4.901, 17.244], [4.596, 0.999, 18.478], [6.271, 1.874, 15.664], [9.714, 4.375, 18.425], [9.859, 0.954, 20.69], [3.309, 2.529, 19.062], [9.863, 7.948, 20.694], [4.616, 7.939, 20.705], [9.816, 9.703, 22.648], [5.862, 4.449, 22.289], [8.449, 6.203, 21.183], [1.216, 7.587, 17.674], [7.334, 7.951, 20.897], [7.012, 2.7, 22.709], [7.008, 9.701, 22.706], [8.78, 9.765, 19.105], [7.275, 2.397, 17.235], [1.146, 10.072, 15.549], [2.085, 0.939, 20.886], [9.817, 6.198, 22.656], [8.868, 0.972, 17.009], [8.447, 2.704, 21.178], [3.202, 9.69, 21.184], [9.11, 6.256, 18.922], [2.336, 9.378, 17.071], [2.372, 7.798, 15.161], [9.86, 4.451, 20.694], [2.089, 7.938, 20.893], [7.333, 4.456, 20.899], [2.085, 4.439, 20.888], [1.442, 2.384, 15.974], [9.819, 2.699, 22.65], [5.864, 7.947, 22.292], [3.201, 2.691, 21.179], [4.527, 9.79, 14.35], [9.915, 2.991, 14.949], [7.682, 9.836, 17.177], [9.962, 7.526, 14.543], [4.871, 4.506, 18.832], [5.712, 4.455, 14.448], [2.454, 10.331, 12.698], [3.755, 7.705, 17.244], [2.578, 1.243, 14.458], [7.597, 9.884, 15.314]]}, "structure_after_r2SCAN": {"cell_angstrom": [10.5, 10.5, 28.0], "elements": "Si O O O O Si O Si O O O O O O O O Si O O O O Si Si O Si Si Si Si O O O O O O O O O Si O O O Si Si O O O Si O Si Si Si Si O O Si O O O O O O O Si Si O O Si Si O Si O O Hf O O O Hf O O Hf O Hf Hf Hf O O O Hf Hf Hf O O O O O O O O O O O Hf O Hf Hf O O O Hf Hf O Hf O Hf O O O O O Hf Hf O O O O O Hf O O O O Hf Hf O Hf O O O O O O O Hf Hf O Dy Al O Al O O O Dy O", "tags": "1111100110011010000000000111011101111111110010011001101101101011000000012121111111212112121212121221222211211111112122222122211122122111222212221111111111", "positions_angstrom": [[2.755, 0.507, 11.203], [8.012, 3.183, 13.876], [10.126, 4.978, 13.523], [1.625, 5.642, 12.236], [4.105, 10.428, 10.552], [8.188, 0.898, 6.934], [1.486, 5.811, 5.285], [4.387, 2.847, 11.904], [0.535, 7.827, 10.999], [5.612, 6.841, 7.281], [10.018, 4.666, 8.544], [8.146, 3.277, 10.096], [4.537, 6.704, 13.589], [2.063, 1.444, 7.905], [8.834, 9.096, 10.358], [3.98, 1.221, 5.956], [5.26, 0.381, 6.527], [0.76, 6.857, 7.6], [5.217, 0.581, 8.127], [10.128, 4.132, 6.038], [8.543, 2.496, 7.26], [6.962, 6.324, 8.08], [1.515, 7.2, 6.194], [6.756, 0.891, 6.122], [4.861, 9.972, 9.235], [1.792, 6.792, 11.091], [9.636, 2.659, 10.401], [8.96, 0.567, 12.629], [9.312, 0.175, 5.959], [5.531, 3.162, 10.759], [7.041, 4.814, 12.012], [3.006, 7.718, 11.545], [3.102, 7.544, 6.408], [9.645, 9.513, 12.659], [3.045, 2.123, 11.258], [4.736, 1.844, 13.153], [6.266, 9.409, 9.834], [0.757, 4.305, 12.47], [1.543, 0.106, 10.204], [10.361, 1.835, 9.185], [6.604, 5.38, 9.424], [7.163, 4.508, 13.621], [1.259, 4.335, 5.998], [4.125, 8.691, 8.542], [1.757, 5.891, 9.739], [7.865, 5.227, 7.214], [2.407, 1.551, 6.274], [8.898, 7.016, 12.143], [9.24, 6.39, 13.616], [0.943, 5.465, 8.421], [9.067, 4.085, 7.293], [7.72, 9.164, 9.211], [7.878, 5.846, 14.261], [0.387, 9.993, 7.824], [9.61, 8.313, 11.505], [9.651, 0.946, 14.058], [1.448, 0.438, 5.578], [9.543, 1.486, 11.497], [3.923, 4.271, 12.536], [7.754, 7.709, 8.512], [10.552, 3.824, 11.087], [8.077, 10.421, 8.279], [6.826, 4.176, 10.54], [4.316, 5.133, 13.869], [0.643, 8.482, 5.641], [5.111, 9.277, 6.202], [0.287, 9.986, 6.2], [4.492, 8.036, 7.086], [2.027, 2.975, 5.541], [0.948, 0.635, 8.825], [1.867, 4.512, 7.501], [3.191, 4.973, 15.051], [8.533, 9.723, 20.986], [3.504, 0.688, 16.643], [4.652, 9.716, 22.472], [8.785, 3.853, 16.612], [10.092, 0.971, 18.446], [5.752, 3.09, 18.113], [9.272, 8.792, 16.706], [2.488, 6.303, 16.404], [6.567, 0.599, 17.836], [3.479, 8.345, 13.426], [0.698, 0.961, 22.083], [9.793, 9.486, 14.909], [7.418, 0.974, 20.703], [8.621, 2.704, 18.901], [5.732, 6.055, 18.705], [5.95, 0.969, 22.097], [5.245, 7.896, 18.422], [3.29, 6.207, 20.992], [3.823, 9.702, 18.802], [1.843, 9.709, 22.51], [3.422, 4.978, 17.808], [4.652, 6.21, 22.474], [0.636, 2.763, 18.538], [1.844, 6.206, 22.511], [7.377, 0.443, 12.578], [7.097, 6.222, 22.524], [1.847, 2.708, 22.51], [0.956, 10.025, 18.242], [4.702, 4.466, 20.509], [0.7, 7.959, 22.088], [4.698, 0.964, 20.511], [0.699, 4.459, 22.086], [2.16, 3.308, 17.411], [6.752, 8.533, 17.554], [4.655, 2.718, 22.466], [1.247, 3.048, 13.343], [6.17, 0.526, 14.15], [10.049, 8.106, 18.356], [0.914, 4.927, 17.092], [4.668, 1.026, 18.28], [6.228, 1.875, 15.56], [9.771, 4.398, 18.241], [9.945, 0.973, 20.499], [3.385, 2.551, 18.875], [9.95, 7.968, 20.504], [4.702, 7.958, 20.514], [9.902, 9.722, 22.457], [5.949, 4.469, 22.099], [8.535, 6.222, 20.992], [1.258, 7.609, 17.496], [7.42, 7.97, 20.706], [7.098, 2.72, 22.519], [7.095, 9.72, 22.516], [8.843, 9.799, 18.92], [7.327, 2.418, 17.058], [1.19, 10.105, 15.422], [2.171, 0.959, 20.695], [9.904, 6.217, 22.465], [8.938, 1.0, 16.823], [8.533, 2.723, 20.988], [3.288, 9.71, 20.993], [9.169, 6.275, 18.753], [2.389, 9.386, 16.912], [2.425, 7.851, 15.028], [9.947, 4.471, 20.503], [2.176, 7.958, 20.702], [7.42, 4.476, 20.708], [2.172, 4.458, 20.697], [1.448, 2.385, 15.874], [9.906, 2.719, 22.459], [5.951, 7.966, 22.101], [3.288, 2.71, 20.988], [4.6, 9.795, 14.235], [9.962, 3.003, 14.82], [7.741, 9.867, 17.024], [9.997, 7.536, 14.433], [4.937, 4.535, 18.646], [5.719, 4.48, 14.364], [2.465, 10.363, 12.661], [3.796, 7.707, 17.099], [2.635, 1.279, 14.379], [7.637, 9.925, 15.17]]}, "notes_on_the_results": {"known_limit": "Where our DFT code holds a lanthanide's 4f shell in the core, it uses pslibrary's PAW files with an added f projector. That projector was set by agreement with VASP, so a repeat in VASP isn't wholly independent. "}, "run_times": ["melt and quench of 2 cells with the learned potential PET-MAD, 64 runs (154 atoms): 1,965 to 4,939 s each on 4 vCPUs (AMD EPYC, Intel Xeon).", "r²SCAN relaxation in our DFT code, 126 runs (154 atoms): 100 to 594 s each on 16 vCPUs (AMD EPYC, Intel Xeon).", "HSE06 single point in our DFT code, 4 runs (154 atoms): 413 to 609 s each on 16 vCPUs (AMD EPYC)."]}